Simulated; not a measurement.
{"formula": "BaAg2Au", "space_group": "R3m", "property": "Mössbauer parameters", "of": {"nucleus": "197Au"}, "method": {"name": "r²SCAN", "program": "dft", "known_error": "Those of linear gold(I) were 11 to 38% too small, and those of square-planar gold(III) up to 1.9 mm/s off, most of all where the measured one is near zero."}, "notes": ["Spin–orbit coupling is left out, which can move the gradients at and beside Au. In our tests it moved some heavy elements' by next to nothing, and Bi's in Bi₂Se₃ by over half.", "The line was fitted to shifts from −1.47 to +2.45 mm/s, so one outside that range may be further off."], "values": {"sites": {"Au": {"isomer_shift_mm_per_s": null, "quadrupole_splitting_mm_per_s": 2.41, "Vzz_1e21_V_per_m2": 22.7, "asymmetry": 0, "Vzz_axis": "along c"}}}, "structure": {"cell": {"a": 4.753, "c": 16.477}, "sites": [["Ba", "3a", 0, 0, 0], ["Ag", "3a", 0, 0, 0.1998], ["Ag", "3a", 0, 0, 0.5013], ["Au", "3a", 0, 0, 0.7955]], "relaxed_in": "r²SCAN", "starting_structure": "a calculated one from the Alexandria database"}, "ground_state": {"method": "r²SCAN", "program": "dft", "energy_above_hull_meV_per_atom": 51, "magnetic_order": "none"}, "notes_on_the_results": {"notes": ["The parameters are for atoms at rest. Velocities are for the γ ray of 77.3 keV. The splitting has the sign of eQVzz, for the ground level's tabulated quadrupole moment Q of +547 mb (Stone, IAEA, INDC(NDS)-0833, 2021).", "At Au the isomer shift comes out as +5.12 mm/s.", "By Löwdin's projections in the DFT code, Au's d orbitals hold 9.76 electrons, and dxy + dx²−y² − (dxz + dyz)/2 − dz² is −0.01, with z along the axis of Vzz. These counts move charge from anions to cations, so they compare only between sites with like neighbours, and to about 0.03 electron. A positive imbalance makes Vzz more positive, but uneven p orbitals, which aren't counted, often outweigh it.", "The isomer shift is against a source in Pt, from the density at the nucleus by a straight line that is fitted to the measured shifts of 12 sites. It misses those by nearly a fifth of their range, so the shift isn't given as a value."]}, "run_times": {"this_property": ["r²SCAN single point with electric field gradients (4 atoms, 11,664 k-points): 2.6 min on 4 vCPUs (Intel Xeon).", "r²SCAN single point with electric field gradients on a coarser k-mesh as a check (4 atoms, 4,500 k-points): 47 s on 4 vCPUs (Intel Xeon).", "r²SCAN single point (4 atoms, 1,960 k-points): 48 s on 4 vCPUs (AMD EPYC).", "Together these used 17 vCPU-minutes."]}}